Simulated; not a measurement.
{"formula": "Ce6Pd6P17", "space_group": "I-43m", "property": "magnetic ground state among collinear orders", "method": {"name": "r²SCAN", "program": "dft", "known_error": "On compounds of Ce, Yb and the actinides in our tests, it told rightly whether a magnet has a net moment or is an antiferromagnet in 29 of 41, and gave moments to 30 of 43 that have no magnetic order. Its competing phases and elements may have used any of our builds. Put on one zero, their energies agreed within 0.13 meV per atom in nine of ten, but about one magnetic run in fifty ended in another state."}, "notes": ["The moments are spins alone, and a site's is that within a sphere whose radius is about 0.4 of its atom's shortest bond.", "A label such as P1 counts that element's sites, in the structure's order.", "The polarisation is averaged over about 0.1 eV.", "r²SCAN leaves the 4f electron of trivalent Ce at the Fermi level, which can make an insulator a metal. A partly filled 4f shell has several states in r²SCAN, and a calculation can end in one that is up to 0.1 eV per atom above the lowest.", "r²SCAN can give a metal moments that are too large, or that the real one lacks, and can choose the wrong order.", "The moment on Ce is the spin alone, without the orbital moment, which opposes the spin and is usually larger."], "caution": "Some of these results are doubtful; see the notes after them.", "structure": {"cell": {"a": 10.404}, "sites": [["Ce", "12e", 0.2846, 0, 0], ["Pd", "12d", 0.25, 0.5, 0], ["P", "2a", 0, 0, 0], ["P", "8c", 0.2178, 0.2178, 0.2178], ["P", "24g", 0.2104, 0.2104, 0.4293]], "relaxed_in": "r²SCAN", "starting_structure": "a measured one from the Crystallography Open Database"}, "values": {"magnetic_order": "ferromagnetic", "kind_of_order_is_decided_in_this_method": false, "net_moment_μB_per_formula_unit": 6.44, "magnetisation_T": 0.13, "site_moments_μB": {"Ce": 1.0, "P1": -0.04}, "spin_polarisation_at_fermi_level_percent": 19, "list_of_orders_from_another_structure_or_filling": [{"order": "spins opposed in 2/3 of the Ce–Ce pairs at 4.19 Å and all at 4.46 Å", "energy_meV_per_magnetic_atom": -122}, {"order": "spins opposed in 2/3 of the Ce–Ce pairs at 4.19 Å and 1/3 at 4.46 Å", "energy_meV_per_magnetic_atom": -98}, {"order": "spins opposed in none of the Ce–Ce pairs at 4.19 Å and 2/3 at 4.46 Å", "energy_meV_per_magnetic_atom": -89}, {"order": "spins opposed in half of the Ce–Ce pairs at 4.19 Å and 2/3 at 4.46 Å", "energy_meV_per_magnetic_atom": -79}, {"order": "parallel spins", "energy_meV_per_magnetic_atom": 0}]}, "ground_state": {"method": "r²SCAN", "program": "dft", "energy_above_hull_meV_per_atom": 36}, "notes_on_the_results": {"notes": ["By their coarse meshes of k-points, the list's energies can be several meV off.", "The magnetic order is undecided, since the lowest states are too close to rank with confidence. One of them has opposed spins and no net moment, and the values are for another.", "This is the lowest state found from 12 collinear starts. The list's distances and energies, per Ce, are from rougher runs with fewer k-points, on the structure to which parallel spins first relaxed. With the two compared states relaxed and with the full k-points, the best other state lies 2.3 meV per Ce higher. The list leaves out further states, from −63 up.", "Parallel spins gain 103 meV per Ce by a distortion that changes the crystal's symmetry, to which an opposed order led, and the comparison allows for that. Much of that gain may come from another filling of the f orbitals, and not from the atoms' moves.", "The list is from before parallel spins gained 103 meV per Ce, so its differences hold much of that gain, and aren't couplings of the spins."]}}